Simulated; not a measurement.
{"formula": "ThMoTe2O9", "space_group": "C2/c", "property": "electric field gradients and quadrupole couplings", "method": {"name": "r²SCAN", "program": "dft", "known_error": "In our tests on 74 crystals, 83 quadrupole couplings of various elements lay typically 10% from the measured ones, and within 25% four times in five, though small ones can be far off."}, "notes": ["The gradients are for atoms at rest. Vzz is the tensor's principal value of largest size. A coupling is the size of eQVzz/h, for the isotope's tabulated quadrupole moment Q (Stone, IAEA, INDC(NDS)-0833, 2021). A site's number counts its element's sites in the structure's order.", "Spin–orbit coupling is left out, which can move the gradients at and beside Th and Te. In our tests it moved some heavy elements' by next to nothing, and Bi's in Bi₂Se₃ by over half.", "We haven't compared a gradient at Th with measurement, so the known error doesn't cover it.", "The remaining notes are on the crystal's structure and ground state.", "In a wide-gap oxide of Ti, V, Nb, Ta, Mo or W, the gap in r²SCAN is typically 0 to 15% below the measured edge of absorption, by our tests."], "caution": "Some of these results are doubtful; see the notes after them.", "structure": {"cell": {"a": 21.486, "b": 7.094, "c": 10.95, "beta": 110.68}, "sites": [["Th", "8f", 0.1528, 0.1541, 0.4766], ["Mo", "8f", 0.0402, 0.2223, 0.095], ["Te", "8f", 0.1091, 0.3345, 0.7824], ["Te", "8f", 0.2375, 0.4245, 0.1668], ["O", "8f", 0.036, 0.4588, 0.1384], ["O", "8f", 0.044, 0.1534, 0.4956], ["O", "8f", 0.0772, 0.1035, 0.2467], ["O", "8f", 0.0916, 0.202, 0.0015], ["O", "8f", 0.1408, 0.4551, 0.3858], ["O", "8f", 0.1556, 0.3704, 0.6651], ["O", "8f", 0.1829, 0.1597, 0.8828], ["O", "8f", 0.2121, 0.0001, 0.1645], ["O", "8f", 0.2452, 0.1496, 0.4061]], "relaxed_in": "r²SCAN", "starting_structure": "a measured one from the Crystallography Open Database"}, "values": {"sites": {"Th": {"Vzz_1e21_V_per_m2": 23.1, "asymmetry": 0.8, "isotope": "229Th", "quadrupole_coupling_size_MHz": 1736, "highest_NQR_line_MHz": 474}, "Mo": {"Vzz_1e21_V_per_m2": 7.01, "asymmetry": 0.26, "isotope": "95Mo", "quadrupole_coupling_size_MHz": 3.73, "highest_NQR_line_MHz": 1.1}, "Te1": {"Vzz_1e21_V_per_m2": -50.6, "asymmetry": 0.45}, "Te2": {"Vzz_1e21_V_per_m2": -53.0, "asymmetry": 0.53}, "O1": {"Vzz_1e21_V_per_m2": 3.92, "asymmetry": 0.48, "Vzz_axis": "at 25° to its shortest bond (to Mo)", "isotope": "17O", "quadrupole_coupling_size_MHz": 2.42, "highest_NQR_line_MHz": 0.698}, "O2": {"Vzz_1e21_V_per_m2": 2.99, "asymmetry": 0.29, "Vzz_axis": "towards a neighbouring Mo", "isotope": "17O", "quadrupole_coupling_size_MHz": 1.85, "highest_NQR_line_MHz": 0.546}, "O3": {"Vzz_1e21_V_per_m2": 2.59, "asymmetry": 0.45, "Vzz_axis": "at 13° to its shortest bond (to Mo)", "isotope": "17O", "quadrupole_coupling_size_MHz": 1.61, "highest_NQR_line_MHz": 0.464}, "O4": {"Vzz_1e21_V_per_m2": 2.27, "asymmetry": 0.56, "Vzz_axis": "towards a neighbouring Mo", "isotope": "17O", "quadrupole_coupling_size_MHz": 1.4, "highest_NQR_line_MHz": 0.399}, "O5": {"Vzz_1e21_V_per_m2": 11.7, "asymmetry": 0.05, "Vzz_axis": "towards a neighbouring Te", "isotope": "17O", "quadrupole_coupling_size_MHz": 7.25, "highest_NQR_line_MHz": 2.17}, "O6": {"Vzz_1e21_V_per_m2": 11.3, "asymmetry": 0.73, "Vzz_axis": "towards a neighbouring Te", "isotope": "17O", "quadrupole_coupling_size_MHz": 7.0, "highest_NQR_line_MHz": 1.94}, "O7": {"Vzz_1e21_V_per_m2": 9.93, "asymmetry": 0.64, "Vzz_axis": "at 27° to its shortest bond (to Te)", "isotope": "17O", "quadrupole_coupling_size_MHz": 6.15, "highest_NQR_line_MHz": 1.73}, "O8": {"Vzz_1e21_V_per_m2": 10.9, "asymmetry": 0.15, "Vzz_axis": "towards a neighbouring Te", "isotope": "17O", "quadrupole_coupling_size_MHz": 6.75, "highest_NQR_line_MHz": 2.02}, "O9": {"Vzz_1e21_V_per_m2": 10.1, "asymmetry": 0.19, "Vzz_axis": "towards a neighbouring Te", "isotope": "17O", "quadrupole_coupling_size_MHz": 6.23, "highest_NQR_line_MHz": 1.86}}}, "ground_state": {"method": "r²SCAN", "program": "dft", "energy_above_hull_meV_per_atom": 0, "magnetic_order": "none"}, "notes_on_the_results": {"notes": ["By Löwdin's projections, O5's p orbital along the axis of Vzz holds 1.44 electrons, and the two across it 1.79 each on average; O6's p orbital along the axis of Vzz holds 1.47 electrons, and the two across it 1.78 each on average; O8's p orbital along the axis of Vzz holds 1.46 electrons, and the two across it 1.76 each on average. These counts move charge from anions to cations, so they compare only between sites with like neighbours, and to about 0.03 electron. In our tests such counts followed large changes of a gradient, but not always those of about 10%.", "Where the asymmetry is near 1, Vzz's sign and axis say little."]}, "run_times": {"this_property": ["r²SCAN single point with electric field gradients (52 atoms, 72 k-points): 15 s on 16 vCPUs (AMD EPYC).", "r²SCAN single point (52 atoms, 72 k-points): 89 s on 16 vCPUs (Intel Xeon).", "Together these used 28 vCPU-minutes."]}}